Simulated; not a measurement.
{"formula": "Sr3Np2PuN6", "space_group": "C2/m", "property": "relaxed structure and formation energy", "method": {"name": "r²SCAN", "program": "dft", "known_error": "On compounds of Pa to Cm in our tests, with or without rVV10, it missed over 50 measured formation enthalpies by 0.07 to 0.08 eV per atom and 147 volumes by 2.2% on average."}, "notes": ["A learned potential took the relaxation's first steps, and DFT finished it. No distortion of lower symmetry was looked for, except any that an order of spins or orbitals brings, so the crystal may be unstable against one.", "The values with spin–orbit coupling rest on a further run, with no atom moved and the spins started along c. All the others leave it out. With Pa to Cm we haven't tested the coupling's effect on the formation energy against measurement, and it can differ much between functionals and between programs.", "The hull is built from a list of measured and predicted phases of these elements, in the same method. Most of those were relaxed by a learned potential and then loosely by DFT, which in a few left the potential's cell as it was.", "In our tests the cohesive energies of Th to Cm missed by up to 1 eV per atom.", "The density takes Pu's mass number as 244.", "The states at the Fermi level are averaged over about 0.1 eV.", "A label such as Sr1 counts that element's sites, in the structure's order.", "Our list of phases has no other structure of this formula, so none was compared.", "A partly filled 5f shell has several states in r²SCAN, and a calculation can end in one that is up to 0.1 eV per atom above the lowest, with another gap and another ranking of the magnetic orders. In our tests, r²SCAN's volumes for metals with moments on uranium, plutonium or americium ran from 6% too small to 15% too large.", "The moments on neptunium and plutonium are the spins alone, without the orbital moment, which opposes the spin and is usually as large or larger. The real moments on neptunium and plutonium, and their order, may be quite different, and in many such metals they vanish.", "Neptunium and plutonium have no stable isotopes, so this crystal is radioactive.", "DFT can miss strong correlation in the 5f bands of neptunium and plutonium, so the real states at the Fermi level may be quite different.", "r²SCAN can give a metal moments that are too large, or that the real one lacks, and can choose the wrong order."], "values": {"formation_energy_eV_per_atom": -1.364, "energy_above_hull_meV_per_atom": 2, "cohesive_energy_eV_per_atom": 5.2, "band_gap_eV": 0.0, "states_at_fermi_level_per_eV_per_atom": 0.35, "unenhanced_sommerfeld_coefficient_mJ_per_K2_per_mol_of_atoms": 0.82, "density_g_per_cm3": 8.92, "volume_Å3_per_atom": 16.52, "magnetic_order": "ferromagnetic", "kind_of_order_is_decided_in_this_method": true, "net_moment_μB_per_formula_unit": 10.0, "formation_energy_with_spin_orbit_eV_per_atom": -1.381, "band_gap_with_spin_orbit_eV": 0.0, "states_at_fermi_level_with_spin_orbit_per_eV_per_atom": 0.43, "dimensions_of_bonding": 3, "is_polar": false, "nearest_neighbours_Å": {"Np–N": 2.33, "Pu–N": 2.41, "Sr–N": 2.69}, "neighbours": {"Sr1 and Sr2": "6 N at 2.69 to 2.75 Å [SrN₆ octahedron, angles 81 to 99°]", "Np": "6 N at 2.33 to 2.40 Å, 2 Pu at 3.57 Å and 4 Np at 3.57 Å [NpN₆ octahedron, angles 83 to 97°]", "Pu": "6 N (2 at 2.41 and 4 at 2.43 Å), 4 Np at 3.57 Å and 2 Pu at 3.57 Å [PuN₆ octahedron, angles 82 to 98°]", "N1": "2 Np at 2.39 Å, 1 Pu at 2.41 Å and 3 Sr (1 at 2.69 and 2 at 2.73 Å)", "N2": "3 Np (1 at 2.37 and 2 at 2.40 Å) and 3 Sr at 2.73 Å", "N3": "1 Np at 2.33 Å, 2 Pu at 2.43 Å and 3 Sr (2 at 2.70 and 1 at 2.75 Å)"}, "shortest_distances_of_other_pairs_Å": {"Sr–Sr": 3.56, "Sr–Pu": 3.63, "Sr–Np": 3.63}, "lowest_mixture_of_other_formulas": [{"formula": "Sr2NpPuN4", "space_group": "P2/m", "share_of_atoms": 0.667, "formation_energy_eV_per_atom": -1.356, "structure_is_from": "Alexandria"}, {"formula": "SrNpN2", "space_group": "R-3m", "share_of_atoms": 0.333, "formation_energy_eV_per_atom": -1.385, "structure_is_from": "OQMD"}], "energy_above_that_mixture_meV_per_atom": 2}, "structure": {"cell": {"a": 15.751, "b": 3.573, "c": 7.287, "beta": 104.8}, "sites": [["Sr", "2a", 0, 0, 0], ["Sr", "4i", 0.3338, 0, 0.667], ["Np", "4i", 0.3335, 0, 0.1669], ["Pu", "2c", 0, 0, 0.5], ["N", "4i", 0.1581, 0, 0.6122], ["N", "4i", 0.178, 0, 0.0576], ["N", "4i", 0.4861, 0, 0.2681]], "relaxed_in": "r²SCAN", "before_relaxation": {"source": "a calculated one from the Alexandria database", "space_group": "C2/m", "cell": {"a": 15.705, "b": 3.568, "c": 7.234, "beta": 104.47}, "sites": [["Sr", "2a", 0, 0, 0], ["Sr", "4i", 0.3344, 0, 0.6665], ["Np", "4i", 0.3333, 0, 0.168], ["Pu", "2c", 0, 0, 0.5], ["N", "4i", 0.1583, 0, 0.6197], ["N", "4i", 0.1796, 0, 0.051], ["N", "4i", 0.4828, 0, 0.2722]]}}, "notes_on_the_results": {"notes": ["Through its 6 N, Sr1 shares edges with 6 Sr, 4 Np and 2 Pu, and corners with 2 Np and 4 Pu. Through its 6 N, Sr2 shares edges with 6 Sr, 4 Np and 2 Pu, and corners with 5 Np and 1 Pu. Through its 6 N, Np shares edges with 6 Sr, 4 Np and 2 Pu, and corners with 6 Sr. Through its 6 N, Pu shares edges with 6 Sr, 4 Np and 2 Pu, and corners with 6 Sr.", "The formation energy is relative to fcc Sr (ferromagnetic in r²SCAN, unlike the real metal; the moments lower that metal by about 8 meV per Sr atom), α-Np, distorted δ-Pu (not its usual form, antiferromagnetic in r²SCAN, unlike the real metal) and N₂ molecules.", "The relaxed crystal is itself among the listed phases, one from Alexandria."]}, "run_times": {"relaxation_and_ground_state": ["The learned potential PET-OMat, first guess at the structure, which DFT may not use (12 atoms): 7 s on 4 vCPUs (Intel Xeon).", "r²SCAN single point (12 atoms, 60 k-points, spin-polarised): 1.7 min on 4 vCPUs (Intel Xeon).", "r²SCAN single point, 20 runs (spin-polarised): from 28 s (12 atoms, 240 k-points, light settings) to 15 min (24 atoms, 144 k-points, light settings) on 16 vCPUs, summing to 79 min.", "r²SCAN single point, 2 runs (48 atoms, spin-polarised): 33 min (60 k-points, light settings) and 61 min (48 k-points) on 32 vCPUs (Intel Xeon).", "r²SCAN relaxation, 3 runs (spin-polarised): from 4.4 min (12 atoms, 240 k-points, 7 steps) to 23 min (24 atoms, 54 k-points, 9 steps) on 16 vCPUs (Intel Xeon), summing to 36 min.", "r²SCAN relaxation, 2 runs (48 atoms, spin-polarised): 2.6 h (24 k-points, 12 steps) and 4.7 h (48 k-points, 8 steps) on 32 vCPUs (Intel Xeon).", "r²SCAN single point, with its SCF unconverged, 2 runs (48 atoms, spin-polarised): 10 min (60 k-points, light settings) and 17 min (48 k-points) on 16 vCPUs (Intel Xeon).", "r²SCAN relaxation, with its SCF unconverged, 3 runs (spin-polarised): from 65 s (24 atoms, 54 k-points) to 11 min (48 atoms, 48 k-points) on 16 vCPUs, summing to 16 min.", "r²SCAN single point with band energies, 2 runs (12 atoms, 640 k-points, spin-polarised): 2.1 min (bands at 282 k-points) and 3.1 min (bands at 5 k-points) on 16 vCPUs.", "r²SCAN single point with density of states (12 atoms, 96 k-points, 768-point k-mesh for the density of states, spin-polarised): 31 s on 16 vCPUs (AMD EPYC).", "r²SCAN+SOC single point with density of states (12 atoms, 96 k-points, 768-point k-mesh for the density of states): 6.6 min on 16 vCPUs (Intel Xeon).", "Together these used 327 vCPU-hours."]}}